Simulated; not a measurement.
{"formula": "Sc3PtGe3", "space_group": "C2/m", "property": "optical response and colour of a metal", "method": {"name": "r²SCAN", "program": "dft", "known_error": "In our tests on 21 metals, its reflectance near 633 nm missed the measured one by 4 percentage points in the median, but by 19 to 28 in copper, TiN and AuAl₂, and in an earlier test by 38 in VN."}, "notes": ["The spectrum is that of independent particles, without local fields or spin–orbit coupling. The free electrons' damping isn't calculated, but taken as 0.1 eV. The transitions between bands are smeared by 0.1 eV, and their lifetimes, which would smooth peaks and dips, are left out.", "A reflectance is a flat surface's at normal incidence, and the colour is that of its mirror reflection in daylight. They and ε are means over polarisations. The film is free-standing and has that mean ε, and the sunlight is AM1.5G. The sphere is far smaller than the wavelength, and a value for a range is a mean over photon energy.", "The lowest plasmon is taken as the first energy at which ε₁ rises through zero with an ε₂ under 2, or under 5 if that zero is sharp. The strongest peak of energy loss can lie far higher. Over 8 eV ε₁ often grazes zero, so the plasmon can be many eV wide, and another zero could have counted. Its energy hasn't been tested against measurement."], "structure": {"cell": {"a": 10.073, "b": 4.1, "c": 13.253, "beta": 109.1}, "sites": [["Sc", "4i", 0.0245, 0, 0.3748], ["Sc", "4i", 0.1016, 0, 0.9249], ["Sc", "4i", 0.2343, 0, 0.2257], ["Pt", "4i", 0.2607, 0, 0.6142], ["Ge", "4i", 0.3701, 0, 0.4578], ["Ge", "4i", 0.3751, 0, 0.9254], ["Ge", "4i", 0.4841, 0, 0.773]], "relaxed_in": "r²SCAN", "starting_structure": "a calculated one from the Alexandria database"}, "values": {"unscreened_plasma_energy_of_free_electrons_eV": 2.64, "least_unscreened_plasma_energy_over_polarisations_eV": 2.34, "polarisation_of_plasmon_and_onset": "in the direction in which the crystal conducts best", "lowest_plasmon_eV": 16.06, "interband_onset_eV": null, "reflectance_percent": {"450 nm": 46, "550 nm": 44, "633 nm": 46, "650 nm": 47}, "permittivity_at_633_nm": {"ε1": 4.6, "ε2": 15}, "interband_ε2": {"0.5 eV": 60, "0.75 eV": 46, "1 eV": 30, "1.25 eV": 15, "1.5 eV": 16, "2 eV": 14, "3 eV": 15, "5 eV": 11}, "colour_CIELAB": {"L*": 73, "a*": 1, "b*": -2, "C*": 2}, "sunlight_absorbed_by_an_opaque_piece_percent": 49, "daylight_through_a_10_nm_film_percent": 29, "width_of_hyperbolic_range_eV": 0.0, "absorption_of_a_small_sphere_in_water_um2_per_um3": {"400 to 700 nm": 13, "700 to 1350 nm": 6.7}, "mean_interband_ε2_from_800_to_2500_nm": 31}, "ground_state": {"method": "r²SCAN", "program": "dft", "energy_above_hull_meV_per_atom": 20, "magnetic_order": "none"}, "notes_on_the_results": {"notes": ["The free electrons' plasma energy is 2.64 eV (3.0 at 17° from a, 2.5 along b and 2.3 at 36° from c). The plasmon is given for light polarised in the direction in which the crystal conducts best. That polarisation's ε₁ first rises through zero at 1.30 eV, but with an ε₂ of 19 that is too damped to count as a plasmon. The lowest zero that is sharp, or has little loss, is the plasmon at 16.06 eV.", "For light polarised in the direction in which the crystal conducts best, the ε₂ of the transitions between bands is already over 1 at 0.3 eV, the lowest energy that is looked at, so no onset is given. A clear window, in which it stays under 1 just above the plasmon, is looked for only where the plasmon lies under 5 eV.", "At 633 nm, by axis, ε is −1.3 + 14i at 26° from c, 6.3 + 16i at 45° from a and 8.7 + 14i along b. Depending on the polarisation, the reflectance runs from 42 to 50%, a contrast of 8 points.", "Between 0.5 and 5 eV, a small sphere of it in water absorbs with its most prominent peak at 1.31 eV, where its cross-section for each volume is 8.8 μm² per μm³ and ε is −2.2 + 12i for the polarisation that absorbs most. By 5 eV that cross-section has risen further, to 46. The sphere's plasmon needs ε₁ near −3.5 and a small ε₂.", "From 4.58 eV to 5.48 eV, ε₁ is negative for one polarisation and positive for another, and that is the widest of several such stretches. But to count as hyperbolic it has to be larger in size than ε₂ in both, and no such range is 0.05 eV wide. Within that stretch it comes nearest at 5.16 eV, where ε is −3.5 + 11i nearly perpendicular to the ab plane and 1.1 + 9.7i along b."]}, "run_times": {"this_property": ["r²SCAN single point with independent-particle optics (14 atoms, 288 k-points, 144-point k-mesh for the optics, 210 bands, k·p interpolation between the k-points): 75 s on 16 vCPUs (AMD EPYC)."]}}